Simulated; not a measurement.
{"formula": "V12FePt3", "space_group": "Pmmm", "property": "Bader charges", "method": {"name": "r²SCAN, with Bader's analysis of the density", "program": "our DFT code", "known_error": "In our tests on over 100 crystals, our DFT code's and VASP's mean charges of an element differed by 0.01 e in the median, and by about 0.3 e at most, in perchlorates, where our DFT code's match a calculation with all the electrons."}, "notes": ["Sites are numbered by element in the order of the structure's list, and are given only where an element's atoms differ by 0.05 e or more.", "A Bader charge is not an oxidation state: in a salt it's usually smaller, and in an alloy it also counts how the atoms share the space.", "Our own script averages the atoms' charges, and gives any maximum of the density on a bond between two like atoms of a non-metal or metalloid to those atoms.", "Electrons between the atoms, as in an electride, count as an atom's unless the density has a maximum there.", "The values leave out spin–orbit coupling.", "The remaining notes are on the crystal's structure and ground state.", "r²SCAN puts the magnetic metals Cr, Fe and Co too low in energy beside many of their compounds, so one that has been made can seem unstable, most of all where that element is among its competing phases.", "r²SCAN can give a metal moments that are too large, or that the real one lacks, and can choose the wrong order."], "values": {"mean_charges_e": {"V": 0.69, "Fe": -1.34, "Pt": -2.32}, "charges_of_unlike_sites_e": {"V1": 0.61, "V2": 0.78, "V3": 0.6, "V4": 0.78, "V5": 0.68}, "mean_basin_volumes_Å3": {"V": 11.0, "Fe": 16.5, "Pt": 22.3}}, "structure": {"cell": {"a": 4.753, "b": 4.759, "c": 9.516}, "sites": [["V", "2m", 0, 0.255, 0], ["V", "2n", 0, 0.2512, 0.5], ["V", "2s", 0.5, 0, 0.1211], ["V", "2s", 0.5, 0, 0.3738], ["V", "4x", 0.2529, 0.5, 0.244], ["Fe", "1f", 0.5, 0.5, 0], ["Pt", "1h", 0.5, 0.5, 0.5], ["Pt", "2q", 0, 0, 0.2492]], "relaxed_in": "r²SCAN", "starting_structure": "a guess, made by putting other elements into another crystal's structure, and relaxing or resizing it with learned potentials"}, "ground_state": {"method": "r²SCAN", "program": "our DFT code", "energy_above_hull_meV_per_atom": 20, "magnetic_order": "antiferromagnetic"}, "run_times": {"this_property": ["Our DFT code, r²SCAN single point with Bader charges (32 atoms, 224 k-points, spin-polarised): 1.7 min on 16 vCPUs (AMD EPYC)."]}}